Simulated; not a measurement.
{"formula": "ZnSiSb2", "space_group": "I-42d", "property": "point defect", "of": {"defect": "Zn vacancy"}, "method": {"name": "r²SCAN+rVV10 supercell at one k-point, searched from several starting structures in PBEsol, corrected for its size, and set against HSE06's band edges", "program": "VASP 6.6.1, with our DFT code for the band edges and the permittivity, and pydefect 0.10.1 for the correction"}, "notes": ["Charges from +2 to −2 were calculated, in a supercell of 48 atoms whose images lie 11.2 Å apart. There, at one mean-value k-point, away from Γ, VASP relaxed nine defect structures with PBEsol, and then, with r²SCAN+rVV10, the best at each charge that the defect held. A relaxation stops, often at its first step in the second functional, once it is predicted to gain under 4 meV more in the first or 8 meV in the second, and that gain is counted. One that runs out of steps may have up to 50 meV left. The size correction (after Kumagai and Oba) uses a static permittivity of 14.8 to 15.1 by axis.", "At a charge of 0 or above, the vacancy's holes can bond the anions around it in many ways. So further starting structures brought those anions together, or moved one towards the empty site. The most promising new structures, if any, were also relaxed in r²SCAN+rVV10, and count where it finds them clearly lower. A still lower one isn't ruled out.", "The remaining notes are on the crystal's structure and ground state.", "Without spin–orbit coupling, a narrow gap in r²SCAN+rVV10 of a compound of Sb, Te, Hg or Tl can be too wide as well as too narrow.", "With spin–orbit coupling a gap in r²SCAN+rVV10 is usually too narrow, so it needn't be nearer the real one than the gap without."], "caution": "Some of these results are doubtful; see the notes after them.", "structure": {"cell": {"a": 6.038, "c": 11.898}, "sites": [["Zn", "4a", 0, 0, 0], ["Si", "4b", 0, 0, 0.5], ["Sb", "8d", 0.2541, 0.25, 0.125]], "relaxed_in": "r²SCAN+rVV10", "starting_structure": "a calculated one from the Alexandria database"}, "values": {"host_band_gap_eV": 1.18, "stable_charges": [0, -1, -2], "transition_levels": [{"charges": "0/-1", "above_valence_band_eV": 0.01, "below_conduction_band_eV": 1.16, "kind": "shallow acceptor"}, {"charges": "-1/-2", "above_valence_band_eV": 0.06, "below_conduction_band_eV": 1.12, "kind": "shallow acceptor"}], "formation_energy_with_fermi_level_at_valence_band_top_eV": {"0": 1.77, "-1": 1.79, "-2": 1.84}, "formation_energy_with_fermi_level_in_mid_gap_eV": 0.67, "growth_for_these_energies": {"favours_the_defect": "most", "chemical_potentials_from_elements_at_0_K_eV": {"Zn": -0.17}, "in_equilibrium_with": ["the phases into which the crystal would decompose, in its place", "elemental Sb", "solid ZnSb₂ (structure by analogy)"]}, "opposite_growth": {"chemical_potentials_from_elements_at_0_K_eV": {"Zn": -0.05}, "in_equilibrium_with": ["the phases into which the crystal would decompose, in its place", "solid ZnSb₂ (structure by analogy)", "solid ZnSb from the Materials Project"], "adds_to_formation_energy_eV": 0.12}}, "ground_state": {"method": "r²SCAN+rVV10", "program": "our DFT code", "energy_above_hull_meV_per_atom": 40, "magnetic_order": "none"}, "notes_on_the_results": {"notes": ["Aligned by the mean electrostatic potential, HSE06's valence-band top lies 0.19 eV below r²SCAN+rVV10's, and its conduction-band bottom 0.16 eV above r²SCAN+rVV10's, whose gap is 0.83 eV with the supercell's settings. These values leave out spin–orbit coupling, which narrows the ground state's gap by 0.19 eV. Unless it is said below, a deep level stays put while those edges move, so its depth changes by that edge's shift.", "The level (0/−1) is shallow: no deeper state of its hole was found by a search that began in PBEsol, and a hydrogen-like model with a calculated band mass of 0.22 free-electron masses binds it by roughly 0.014 eV. The level (−1/−2) is shallow: no deeper state of its hole was found by a search that began in PBEsol, and a hydrogen-like model with a calculated band mass of 0.22 free-electron masses binds it by roughly 0.055 eV.", "At a charge of −2, its 4 nearest Sb (at first 2.62 Å away) move about 0.3 Å inwards.", "These energies put the crystal 40 meV per atom above its competing phases of other formulas, so it is taken as level with them, which narrows the chemical potentials' range or fixes them.", "With the Fermi level less than 0.26 eV below the conduction-band bottom its energy is below zero, so it would form until it had pushed the Fermi level back."], "on_the_method": {"known_error": "This sort of defect wasn't checked systematically, but donors' levels deeper than 0.1 eV were 0.4 eV from measured ones on average, and anion vacancies' 0.6 eV; formation energies were 0.5 eV off for Schottky and Frenkel pairs, nearly all in halides, and a like calculation of neutral oxygen vacancies was 0.8 eV off."}}, "run_times": {"this_property": ["Our DFT code, r²SCAN single point, 2 runs (8 atoms): 7 s (75 k-points) and 12 s (200 k-points) on 4 vCPUs (AMD EPYC).", "Our DFT code, r²SCAN single point with band energies, 2 runs (8 atoms, 5×5×5 k-mesh): 12 s (bands at 24 k-points) and 17 s (bands at 70 k-points) on 4 vCPUs (AMD EPYC).", "Our DFT code, HSE06 single point with band energies (8 atoms, 75 k-points, bands at 5 k-points): 73 s on 16 vCPUs (Intel Xeon).", "Our DFT code, r²SCAN single point with band energies (8 atoms, 5×5×5 k-mesh, bands at 4 k-points): 13 s on 4 vCPUs (Intel Xeon).", "Our DFT code, r²SCAN DFPT Γ-point phonons, permittivity and Born charges with their ground state (8 atoms, 5×5×5 k-mesh, 9×9×9 k-mesh for the density and further k-points of its own for the field's response): 2.8 min on 16 vCPUs (Intel Xeon).", "pydefect, finite-size charge corrections, 5 runs: 2 to 3 s each on 4 vCPUs (AMD EPYC), summing to 12 s.", "Its runs, timed or not, include those on the perfect crystal, and any on an element, but not those behind its hull of competing phases."]}}